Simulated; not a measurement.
{"formula": "Tb2Ni12As7", "space_group": "P-6", "property": "orbital make-up of the electronic states", "method": {"name": "r²SCAN, with Löwdin's projections of the states", "program": "our DFT code", "known_error": "In our tests on 61 crystals, our DFT code and VASP agreed within 0.05 eV on a centre and 1 point on a share nine times in ten, but another choice of orbitals often changes a share by 10 to 60% of itself, and typically moves a centre by 0.1 eV, or by 0.3 for an early metal's d and 0.7 for a metal's p."}, "notes": ["Our DFT code projects the states on free atoms' orbitals, made orthogonal by Löwdin's method, and our own script averages over energy, so counts and shares are approximate.", "A shell's centre is the mean energy of the middle 80% of its filled states, over all its element's atoms, and its marks are the means around their 10% and 90% points. Its count includes its share of the bonds, so a formally empty shell has one too.", "Energies are from the Fermi level, and states are counted down to −12 eV, or −17 for Tb 5d, As 4s and As 4p. A shell may have gaps between its marks, so its centre is a mean and needn't be a level. Weight in a distant band can pull a mark far out, and the centre too.", "Densities of states are of both spins, and are converged to about 5%, except beside narrow peaks and in dips. Those at the Fermi level are averaged over about 0.1 eV, so beside a steep edge they take in its tail.", "The rest of the states lies in shells that aren't named, such as most elements' outer s, or in no orbital, as between the atoms. Most metals' empty p shells aren't projected on, so their neighbours' counts and shares take in part of that weight.", "The d shell of Tb is wide enough to take in part of the neighbours' states, so its weight in the filled states and at the Fermi level can be too high.", "The remaining notes are on the crystal's structure and ground state.", "Tb is calculated as trivalent, with its 4f electrons held in the core, so their moment and levels are left out. Its PAW file is pslibrary's, regenerated with an added f projector that was set by agreement with VASP."], "structure": {"cell": {"a": 9.288, "c": 3.813}, "sites": [["Tb", "1a", 0, 0, 0], ["Tb", "1d", "1/3", "2/3", 0.5], ["Ni", "3j", 0.103, 0.3915, 0], ["Ni", "3j", 0.3879, 0.2051, 0], ["Ni", "3k", 0.0432, 0.7592, 0.5], ["Ni", "3k", 0.5528, 0.1237, 0.5], ["As", "1e", "2/3", "1/3", 0], ["As", "3j", 0.0711, 0.6233, 0], ["As", "3k", 0.2614, 0.0355, 0.5]], "relaxed_in": "r²SCAN", "starting_structure": "a calculated one from the Materials Project"}, "values": {"filled_shells": {"Tb 5d": {"electrons_per_atom": 2.5, "centre_eV": -3.32, "lower_mark_eV": null, "upper_mark_eV": -0.4}, "Ni 3d": {"electrons_per_atom": 8.9, "centre_eV": -2.11, "lower_mark_eV": -4.0, "upper_mark_eV": -0.8}, "As 4s": {"electrons_per_atom": 1.6, "centre_eV": -12.62, "lower_mark_eV": -13.5, "upper_mark_eV": -8.6}, "As 4p": {"electrons_per_atom": 3.8, "centre_eV": -5.02, "lower_mark_eV": -7.0, "upper_mark_eV": -2.0}}, "states_at_the_fermi_level_per_eV_per_atom": 0.51, "mean_states_per_eV_per_atom_in_ranges_from_the_fermi_level": {"−1.5 to 0 eV": 1.02, "−0.3 to 0 eV": 0.76, "0 to 0.3 eV": 0.4, "0 to 1.5 eV": 0.41}, "shares_at_the_fermi_level_percent": {"Ni 3d": 67, "As 4p": 19, "Tb 5d": 9, "As 4s": 2, "the rest": 4}, "states_at_the_fermi_level_per_eV_per_atom_of_its_element": {"Tb 5d": 0.47, "Ni 3d": 0.59, "As 4s": 0.023, "As 4p": 0.29}}, "ground_state": {"method": "r²SCAN", "program": "our DFT code", "energy_above_hull_meV_per_atom": 0, "magnetic_order_without_4f_moments": "none"}, "notes_on_the_results": {"notes": ["Part of Tb 5d lies far down, among the s bands, which pull its lower mark down to −9.9 eV, so that isn't given as a value.", "Within 1.5 eV of the Fermi level the density of states, per eV and atom and averaged over about 0.1 eV, is highest (2.43) at the lower end of that range. Within 1.5 eV of the Fermi level it is lowest (0.29) at the upper end of that range."]}, "run_times": {"this_property": ["Our DFT code, r²SCAN single point with density of states (21 atoms, 225 k-points, 1,088-point k-mesh for the density of states): 1.9 min on 16 vCPUs (AMD EPYC)."]}}